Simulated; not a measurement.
{"formula": "AsTeSe2", "space_group": "P1", "property": "Seebeck coefficient against doping and temperature", "of": {"carriers": "holes"}, "method": {"name": "Boltzmann equation at a constant relaxation time, on HSE06's bands with spin–orbit coupling, as our own script fitted them to its levels and r²SCAN's", "program": "The DFT code and BoltzTraP2 26.3.1", "known_error": "In our tests on 16 doped crystals with gaps under 1 eV in r²SCAN, it missed 66 measured coefficients by 20 μV/K in the median, and nine in ten by under 70. Our checks add no k-points between the lines that a note describes, so a value can occasionally be off by several times what they show, above all where many bands cross near an edge, as in a supercell."}, "notes": ["Each mass is that of one parabolic band with as many holes and the same conductivity or Seebeck coefficient.", "The values without an axis are for grains of all orientations side by side. In so low a symmetry the axes are the conductivity's principal ones, which are found anew at each doping and temperature.", "While one sign of carrier conducts, the coefficient depends on how the relaxation time changes with energy, and not on its length. The second set of values has scattering in proportion to the density of states, which in doped crystals missed measurements by more, nearly always falling short, and sometimes had the wrong sign.", "The highest power factor is sought among the dopings of 10¹⁷ to 10²¹ per cm³ that give the coefficient the carriers' own sign, and leave the Fermi level within 0.5 eV of the gap.", "Doping only moves the Fermi level in the static crystal's bands, which is crude at 10²¹ per cm³. Phonon drag and polarons are left out, and whether the crystal can be so doped or so heated isn't calculated.", "The remaining notes are on the crystal's structure and ground state.", "Without spin–orbit coupling, a narrow gap in r²SCAN+rVV10 of a compound of Sb, Te, Hg or Tl can be too wide as well as too narrow."], "caution": "The crystal's structure or ground state is in some doubt; see the notes after the results.", "structure": {"cell": {"a": 4.731, "b": 6.494, "c": 9.32, "alpha": 83.84, "beta": 103.87, "gamma": 113.53}, "sites": [["As", "1a", 0, 0, 0], ["As", "1a", 0.3457, 0.4919, 0.7896], ["Te", "1a", 0.1882, 0.0903, 0.4046], ["Te", "1a", 0.127, 0.4928, 0.3755], ["Se", "1a", -0.1098, 0.4771, 0.5986], ["Se", "1a", 0.0659, 0.3917, -0.0098], ["Se", "1a", 0.5315, 0.8936, 0.8015], ["Se", "1a", 0.7211, 0.8827, 0.1993]], "relaxed_in": "r²SCAN+rVV10", "starting_structure": "a calculated one from the Alexandria database"}, "values": {"net_doping_per_cm3": [1e+18, 1e+19, 1e+20, 1e+21], "seebeck_coefficient_microvolt_per_K": {"300 K": [507, 311, 134, 36], "600 K": [602, 404, 215, 67], "900 K": [654, 459, 265, 97]}, "seebeck_coefficient_with_scattering_by_density_of_states_microvolt_per_K": {"300 K": [458, 262, 91, 3], "600 K": [541, 344, 154, 20], "900 K": [590, 394, 201, 44]}, "seebeck_coefficient_by_axis_microvolt_per_K": {"best conducting": {"300 K": [502, 306, 128, 44], "600 K": [595, 397, 209, 79], "900 K": [654, 457, 265, 105]}, "second": {"300 K": [517, 321, 142, 28], "600 K": [616, 418, 227, 49], "900 K": [658, 464, 267, 75]}, "third": {"300 K": [511, 316, 144, 22], "600 K": [605, 407, 216, 60], "900 K": [648, 458, 264, 100]}}, "conductivity_over_relaxation_time_1e18_per_ohm_m_s": {"300 K": [0.029, 0.29, 2.8, 20], "600 K": [0.026, 0.26, 2.5, 18], "900 K": [0.022, 0.22, 2.1, 16]}, "conductivity_over_relaxation_time_by_axis_1e18_per_ohm_m_s": {"best conducting": {"300 K": [0.052, 0.51, 4.8, 32], "600 K": [0.044, 0.43, 4.1, 30], "900 K": [0.036, 0.36, 3.5, 27]}, "second": {"300 K": [0.02, 0.2, 2.0, 17], "600 K": [0.02, 0.2, 1.9, 14], "900 K": [0.018, 0.18, 1.7, 12]}, "third": {"300 K": [0.016, 0.15, 1.5, 10], "600 K": [0.015, 0.15, 1.4, 9.2], "900 K": [0.013, 0.12, 1.2, 8.6]}}, "undoped_seebeck_coefficient_microvolt_per_K": {"600 K": -154, "900 K": -149}, "undoped_seebeck_coefficient_with_scattering_by_density_of_states_microvolt_per_K": {"600 K": -16, "900 K": -42}, "undoped_seebeck_coefficient_by_axis_microvolt_per_K": {"best conducting": {"600 K": -816, "900 K": -586}, "second": {"600 K": 596, "900 K": 380}, "third": {"600 K": 485, "900 K": 265}}, "undoped_conductivity_over_relaxation_time_1e18_per_ohm_m_s": {"600 K": 1.2e-05, "900 K": 0.0018}, "undoped_conductivity_over_relaxation_time_by_axis_1e18_per_ohm_m_s": {"best conducting": {"600 K": 1.9e-05, "900 K": 0.0028}, "second": {"600 K": 1.2e-05, "900 K": 0.0017}, "third": {"600 K": 5.3e-06, "900 K": 0.00082}}, "undoped_carriers_of_each_sign_per_cm3": {"600 K": 210000000000000.0, "900 K": 3.4e+16}, "fermi_level_below_the_valence_band_top_eV": {"300 K": [-0.09, -0.03, 0.06, 0.25], "600 K": [-0.23, -0.11, 0.02, 0.24], "900 K": [-0.41, -0.23, -0.04, 0.22]}, "conductivity_mass_in_electron_masses": {"300 K": [0.97, 0.97, 1.0, 1.4], "600 K": [1.1, 1.1, 1.1, 1.6], "900 K": [1.3, 1.3, 1.3, 1.8]}, "seebeck_mass_in_electron_masses": {"300 K": [1.1, 1.1, 1.1, 1.2], "600 K": [1.2, 1.2, 1.2, 1.2], "900 K": [1.2, 1.2, 1.2, 1.1]}, "highest_power_factor_over_relaxation_time_1e10_W_per_m_K2_s": {"300 K": 5.0, "600 K": 13, "900 K": 19}, "doping_at_that_power_factor_per_cm3": {"300 K": 1e+20, "600 K": 3e+20, "900 K": 4e+20}, "seebeck_coefficient_at_that_power_factor_microvolt_per_K": {"300 K": 137, "600 K": 146, "900 K": 167}, "gap_of_these_bands_eV": 1.35}, "ground_state": {"method": "r²SCAN+rVV10", "program": "dft", "energy_above_hull_meV_per_atom": 67, "magnetic_order": "none"}, "notes_on_the_results": {"notes": ["The bands are r²SCAN's, corrected by a fit to HSE06's own levels at 40 k-points. Near the edges the fit misses a point that is left out of it by about 4 meV, on average.", "The bands have a gap of 1.35 eV, against a gap of 0.97 eV in r²SCAN with spin–orbit coupling.", "Within 0.3 eV of their top, the valence bands have maxima at a point near k = (−0.52, 0.47, 0.4) (2 valleys, in one spin–orbit branch) and at the zone-boundary point k = (0.5, 0, −0.5) (one valley, in one spin–orbit branch, 0.19 eV lower). Here k is in the reciprocal axes of the conventional cell. Valleys with a barrier of under 15 meV between them count as one. Where the coupling parts the spins, a valley that is named for a point may lie beside it. Where two bands cross, the interpolation can make the crossing look like a valley.", "The sums count the calculated bands' states within 1.2 eV of the band edges, with BoltzTraP2's limit on the Fermi function's argument (fd._FD_XMAX) set to 60. For the second set, our script finds the mean squared velocity at each energy in bins of 0.005 meV, on up to eight randomly shifted k-meshes.", "BoltzTraP2 interpolated the bands from 1,516 k-points that symmetry leaves distinct, and misses further points near the edges by about 1 meV. The crystal's lattice planes lie up to 9.0 Å apart, so each k-point near a band edge was put on a line of 12 across the zone, at right angles to those planes. As a check, the sums were repeated with lines of half as many, and with a Fourier series that is smoother from one line to the next, each time with other random shifts. That changes the given tables of Seebeck coefficients and conductivities by 3% or less, with a coefficient's size taken as at least 86 μV/K and at most 500.", "The undoped values hang on the gap, and the coefficient above all on the assumption that electrons and holes have the same relaxation time. At 600 and 900 K they hold only for a perfect crystal, since a real one's defects can outnumber so few carriers. At 300 K so few carriers cross the gap that they aren't given.", "The remaining notes are on the crystal's structure and ground state.", "The crystal's relaxation moved far from the starting structure."]}, "run_times": {"this_property": ["r²SCAN single point, 2 runs (8 atoms): 10 s (48 k-points) and 45 s (168 k-points) on 4 vCPUs.", "r²SCAN single point with band energies, 3 runs (8 atoms, 48 k-points): from 17 s (bands at 38 k-points) to 2.0 min (bands at 144 k-points) on 4 vCPUs, summing to 3.1 min.", "r²SCAN+SOC single point with band energies, 9 runs (8 atoms, 48 k-points): from 18 s (bands at 13 k-points) to 59 s (bands at 102 k-points) on 16 vCPUs (AMD EPYC), summing to 6.3 min.", "Gaussian-process model of a hybrid's correction to the bands, 3 runs: 2 to 4 s each on 4 vCPUs (AMD EPYC), summing to 9 s.", "HSE06+SOC single point with band energies, 2 runs (8 atoms, 18 k-points, light settings): 2.6 min (bands at 12 k-points) and 3.1 min (bands at 18 k-points) on 16 vCPUs (AMD EPYC).", "r²SCAN+SOC single point with band energies, 9 runs (8 atoms, 48 k-points): from 2.0 min to 4.2 min (both of those: bands at 106 k-points) on 16 vCPUs (Intel Xeon), summing to 24 min.", "BoltzTraP2, band interpolation and Boltzmann transport, 3 runs (8 atoms, 16 bands): from 26 s (1,078 irreducible k-points) to 30 s (1,516 irreducible k-points) on 4 vCPUs (Intel Xeon), summing to 85 s.", "BoltzTraP2, band interpolation and search for valleys (8 atoms, 16 bands, 562 irreducible k-points): 7 s on 4 vCPUs (Intel Xeon).", "Together these used 9.9 vCPU-hours."]}}